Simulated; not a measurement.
{"formula": "Ag2CoCr2S6", "space_group": "C2/m", "property": "phonon spectrum", "method": {"name": "harmonic phonons by finite displacements in r²SCAN", "program": "The DFT code for the forces and phonopy 4.13 for the interpolation, with our own scripts for the force constants and sums", "known_error": "In our tests on crystals that r²SCAN makes magnetic metals, the highest optical frequency at Γ, without any longitudinal shift, was typically 4% from the measured one and at worst 19% (12 crystals), but it gave a stable ferromagnet (hcp Co) a large imaginary mode in two programs."}, "notes": ["The force constants are from frozen waves at 6 distinct wavevectors, on a superlattice that is at least 11 Å across. The softest waves were calculated again with more k-points.", "The electrons are smeared by 0.15 eV, which weakens any anomaly that comes from the Fermi surface.", "The sums over the modes are given whether or not the crystal survives to each temperature, and leave out anharmonicity, thermal expansion, the electrons' part and the spins' part.", "The k-points can move a metal's low modes far: in our tests a denser mesh raised one by half in one metal, and made a large imaginary one real in another.", "An instability that the Fermi surface causes between the calculated wavevectors could be missed, as could a weak one to a uniform strain.", "The Debye temperature is that of a Debye spectrum with the same mean frequency, and can lie far from the usual one, which rests on the sound waves.", "Wavevectors q are in the reciprocal axes of the conventional cell. After ≡ comes the shortest equivalent one.", "The remaining notes are on the crystal's structure and ground state.", "r²SCAN can give a metal moments that are too large, or that the real one lacks, and can choose the wrong order."], "caution": "Some of these results are doubtful; see the notes after them.", "values": {"has_imaginary_modes": null, "highest_frequency_cm-1": 401, "optical_frequencies_at_gamma_cm-1": [31, 53, 57, 58, 122, 153, 163, 187, 208, 216, 219, 226, 245, 252, 262, 276, 281, 286, 304, 309, 325, 325, 333, 337, 342, 352, 363, 375, 384, 401], "frequencies_at_zone_boundary_cm-1": {"q = (0, 0, 1/2)": [13, 17, 35, 46, 46, 53, 119, 122, 135, 152, 189, 212, 213, 214, 216, 246, 254, 261, 273, 284, 284, 304, 314, 316, 322, 333, 339, 340, 360, 361, 369, 394, 399], "q = (1, 0, 0) ≡ (0, 1, 0)": [28, 41, 44, 59, 66, 81, 120, 134, 134, 159, 182, 189, 192, 194, 245, 247, 251, 254, 279, 287, 291, 296, 301, 309, 322, 342, 346, 350, 370, 370, 377, 379, 393], "q = (1/2, 1/2, 1/2)": [33, 36, 46, 56, 91, 106, 122, 126, 139, 143, 156, 167, 192, 201, 247, 252, 256, 260, 269, 284, 290, 307, 311, 319, 323, 337, 340, 350, 354, 367, 372, 390, 392], "q = (1, 0, 1/2) ≡ (0, 1, 1/2)": [35, 44, 46, 57, 118, 120, 125, 126, 130, 148, 155, 178, 192, 194, 237, 247, 251, 257, 283, 286, 288, 298, 303, 304, 325, 344, 344, 347, 368, 371, 380, 381, 393], "q = (1/2, 1/2, 0)": [36, 40, 43, 58, 80, 91, 125, 127, 147, 151, 155, 178, 188, 198, 244, 248, 252, 265, 269, 284, 288, 307, 313, 316, 325, 336, 339, 353, 360, 369, 370, 384, 392]}, "dispersion_cm-1": {"(ζ, 0, 0)": {"ζ = 0": [0, 0, 0, 31, 53, 57, 58, 122, 153, 163, 187, 208, 216, 219, 226, 245, 252, 262, 276, 281, 286, 304, 309, 325, 325, 333, 337, 342, 352, 363, 375, 384, 401], "ζ = 1/2*": [36, 38, 45, 58, 77, 106, 113, 128, 144, 146, 159, 178, 194, 219, 226, 241, 255, 256, 277, 279, 303, 303, 312, 313, 322, 338, 345, 346, 363, 367, 376, 377, 396], "ζ = 1": [28, 41, 44, 59, 66, 81, 120, 134, 134, 159, 182, 189, 192, 194, 245, 247, 251, 254, 279, 287, 291, 296, 301, 309, 322, 342, 346, 350, 370, 370, 377, 379, 393]}, "(0, ζ, 0)": {"ζ = 0": [0, 0, 0, 31, 53, 57, 58, 122, 153, 163, 187, 208, 216, 219, 226, 245, 252, 262, 276, 281, 286, 304, 309, 325, 325, 333, 337, 342, 352, 363, 375, 384, 401], "ζ = 1/2*": [18, 29, 38, 43, 58, 73, 109, 111, 140, 169, 180, 190, 193, 221, 234, 243, 258, 267, 272, 280, 288, 303, 313, 315, 318, 333, 342, 351, 359, 365, 380, 381, 396], "ζ = 1": [28, 41, 44, 59, 66, 81, 120, 134, 134, 159, 182, 189, 192, 194, 245, 247, 251, 254, 279, 287, 291, 296, 301, 309, 322, 342, 346, 350, 370, 370, 377, 379, 393]}, "(0, 0, ζ)": {"ζ = 0": [0, 0, 0, 31, 53, 57, 58, 122, 153, 163, 187, 208, 216, 219, 226, 245, 252, 262, 276, 281, 286, 304, 309, 325, 325, 333, 337, 342, 352, 363, 375, 384, 401], "ζ = 1/4*": [10, 10, 33, 50, 53, 55, 70, 122, 153, 157, 187, 212, 212, 217, 222, 245, 253, 261, 275, 282, 284, 303, 311, 320, 324, 332, 338, 341, 356, 361, 373, 389, 400], "ζ = 1/2": [13, 17, 35, 46, 46, 53, 119, 122, 135, 152, 189, 212, 213, 214, 216, 246, 254, 261, 273, 284, 284, 304, 314, 316, 322, 333, 339, 340, 360, 361, 369, 394, 399]}}, "density_of_states": {"bin_width_cm-1": 25, "percent_of_modes": [0, 9, 5, 3, 5, 5, 5, 6, 3, 6, 8, 7, 11, 9, 8, 8, 0]}, "mean_frequency_cm-1": 231, "mean_frequency_by_element_cm-1": {"Ag": 84, "Co": 246, "Cr": 226, "S": 279}, "debye_temperature_of_the_mean_frequency_K": 443, "widest_gap_cm-1": 0, "zero_point_energy_meV_per_atom": 42.9, "vibrational_free_energy_meV_per_atom": {"50 K": 42, "100 K": 39, "200 K": 23, "298 K": -2, "600 K": -119, "1000 K": -334}, "vibrational_entropy_J_per_K_mol_atoms": {"50 K": 3.8, "100 K": 9.4, "200 K": 20.3, "298 K": 28.6, "600 K": 44.9, "1000 K": 57.4}, "isochoric_heat_capacity_J_per_K_mol_atoms": {"50 K": 5.3, "100 K": 11.6, "200 K": 19.4, "298 K": 22.1, "600 K": 24.2, "1000 K": 24.7}, "isochoric_specific_heat_at_298_K_J_per_g_K": 0.426, "mean_on_site_force_constant_N_per_m": {"Ag": 82, "Co": 241, "Cr": 183, "S": 161}, "rms_displacement_along_one_axis_at_298_K_Å": null, "rms_displacement_along_one_axis_at_0_K_Å": null, "rms_displacement_by_axis_at_298_K_Å": null}, "structure": {"cell": {"a": 5.973, "b": 9.988, "c": 7.274, "beta": 100.34}, "sites": [["Ag", "4g", 0, 0.1558, 0], ["Co", "2c", 0, 0, 0.5], ["Cr", "4h", 0, 0.3483, 0.5], ["S", "4i", 0.3507, 0, 0.6891], ["S", "8j", 0.1223, 0.163, 0.3278]], "relaxed_in": "r²SCAN", "starting_structure": "a calculated one from the Alexandria database"}, "ground_state": {"method": "r²SCAN", "program": "dft", "energy_above_hull_meV_per_atom": 68, "magnetic_order": "ferromagnetic", "kind_of_order_is_decided_in_this_method": false}, "notes_on_the_results": {"notes": ["No mode is imaginary at the wavevectors that were calculated. Between them the interpolation dips to 6i cm⁻¹ in a few modes, which is probably its own error. Calculated directly at q = (0, 1/4, 0), where it gave 6i, the lowest mode is 9 cm⁻¹.", "The zone's boundary is listed only where a wave doubles the cell. The softest mode there has 53% of its kinetic energy on S, 30% on Cr and 17% on Co, and moves the atoms mostly along a.", "The spectrum has no gap wider than 6 cm⁻¹.", "The displacements are unsettled and may be far off, and the sums at 50 to 200 K are less sure than the rest, since they rest on the longest waves, which the interpolation makes too soft.", "A mode at Γ or on the zone's boundary is too soft, beside the calculation's noise, to be sure of its frequency or that it's real.", "It's calculated as a metal, without LO–TO splitting, so if the real crystal has a gap, the top of each band of modes may be too low.", "The forces are those of its calculated ferromagnetic order at 0 K.", "The dispersion's lines are in the reciprocal axes of the conventional cell, and run from Γ up to the wave that doubles the primitive cell. A point with * is interpolated, which is least sure for the lowest branches, and can make a real mode imaginary. Here the interpolation may well make the lowest modes too soft.", "The remaining notes are on the crystal's structure and ground state.", "The magnetic order is undecided, since the lowest states are too close to rank with confidence.", "The ground state's bands, in r²SCAN, touch or overlap only slightly, and that functional can close a real gap."]}, "run_times": {"this_property": ["r²SCAN single point, 112 runs (spin-polarised): from 36 s (11 atoms, 360 k-points) to 26 min (88 atoms, 40 k-points) on 16 vCPUs (Intel Xeon), summing to 7.4 h.", "phonopy, phonon spectrum and thermal properties from given force constants (11 atoms): 2 s on 4 vCPUs (AMD EPYC).", "phonopy, phonon density of states from given force constants (11 atoms): 2 s on 4 vCPUs (AMD EPYC).", "phonopy, phonon dispersion from given force constants (11 atoms): 1 s on 4 vCPUs (AMD EPYC).", "Together these used 118 vCPU-hours."]}}